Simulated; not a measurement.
{"material": "amorphous La₅₉Si₃₀Al₁₁ oxide", "nominal_atomic_percent": {"Al": 4.15, "La": 22.26, "O": 62.26, "Si": 11.32}, "how_its_cells_were_made": "The learned potential PET-MAD-S 1.6 cooled 6 melts of about 98 atoms (starting temperature 3500 to 4400 K) at 77 to 97 K/ps, with its pressure corrected to DFT's, to 45% of their starting temperature, and then to 300 K in a few ps. VASP, in r²SCAN+rVV10 without spin, then relaxed each glass's atoms and volume at 0 K. Springs kept the hot anions from pairing. So fast a quench leaves more disorder than a real glass has, and the composition may really crystallise or unmix.", "cell": "Number 1 of 6. One cell's values scatter about the glass's.", "atoms_in_the_cell": {"Al": 4, "La": 22, "O": 61, "Si": 11}, "structure": {"method": "A learned potential's quench, last relaxed in r²SCAN+rVV10 by our DFT code.", "cubic_cell_side_angstrom": 11.367, "positions_angstrom": {"Al": [[6.06, 7.73, 1.57], [11.12, 0.35, 8.92], [7.24, 6.0, 3.81], [10.65, 8.12, 2.77]], "La": [[10.59, 5.26, 9.79], [2.77, 2.36, 9.61], [10.88, 10.8, 5.2], [7.71, 4.85, 7.01], [6.84, 1.76, 4.51], [10.72, 6.41, 5.76], [6.98, 7.8, 8.79], [7.92, 11.33, 7.7], [10.34, 8.67, 8.47], [5.35, 4.03, 2.02], [0.85, 2.87, 6.63], [3.65, 0.37, 5.44], [6.01, 0.5, 11.28], [9.64, 10.12, 0.31], [7.62, 9.08, 4.78], [2.72, 7.21, 2.9], [2.18, 10.52, 0.46], [0.12, 4.69, 2.32], [3.76, 6.57, 10.45], [4.37, 5.56, 5.89], [2.27, 8.62, 6.75], [8.71, 2.74, 0.85]], "O": [[5.31, 2.57, 9.04], [5.86, 4.99, 4.13], [4.66, 8.56, 9.48], [2.11, 8.29, 10.85], [10.53, 1.8, 5.29], [6.08, 10.67, 9.11], [3.7, 11.11, 10.01], [9.3, 7.59, 1.82], [5.36, 10.7, 3.87], [5.72, 1.03, 6.7], [4.34, 0.17, 1.47], [6.16, 6.58, 6.85], [10.24, 3.66, 7.85], [7.9, 2.42, 7.81], [4.6, 6.75, 1.33], [1.83, 10.52, 5.47], [9.86, 9.35, 3.7], [1.73, 5.09, 6.41], [11.25, 3.03, 0.46], [8.14, 11.3, 5.28], [3.5, 2.25, 7.25], [2.15, 2.22, 4.84], [10.97, 4.28, 4.74], [6.12, 5.22, 9.39], [9.88, 2.92, 2.89], [11.32, 8.57, 6.19], [3.22, 7.46, 5.06], [4.2, 2.44, 3.37], [9.71, 1.32, 9.36], [10.86, 7.58, 10.63], [9.08, 6.49, 8.27], [1.31, 6.19, 0.74], [1.6, 4.47, 9.02], [1.04, 1.4, 8.46], [4.18, 4.16, 10.81], [5.88, 9.49, 1.45], [8.42, 3.44, 5.07], [2.05, 1.48, 0.17], [9.6, 5.32, 0.59], [7.97, 9.04, 7.05], [10.41, 10.9, 7.52], [0.09, 0.41, 1.43], [6.87, 2.38, 2.38], [0.06, 10.46, 10.1], [2.69, 4.63, 3.37], [8.48, 6.44, 4.98], [3.23, 6.42, 8.07], [7.74, 5.33, 2.24], [3.38, 9.4, 2.47], [6.44, 3.08, 11.26], [0.46, 8.66, 1.49], [5.67, 3.63, 6.57], [0.62, 6.73, 8.09], [6.57, 7.55, 3.24], [3.9, 10.18, 7.48], [8.82, 3.71, 9.95], [0.23, 6.86, 3.53], [8.16, 0.45, 0.46], [8.6, 9.43, 9.78], [1.51, 2.6, 2.4], [7.26, 7.08, 0.36]], "Si": [[0.77, 1.84, 1.11], [2.68, 2.98, 3.52], [4.53, 10.13, 8.98], [8.49, 6.34, 1.18], [5.12, 2.37, 7.39], [9.89, 3.07, 4.51], [5.64, 3.87, 10.08], [0.79, 7.65, 0.19], [1.82, 5.65, 7.93], [9.18, 2.73, 8.73], [4.77, 10.29, 2.41]]}}, "density": {"method": "The volume that VASP's r²SCAN+rVV10 gave after the learned potential's quench.", "known_error": "It was 4% from the measured density (root mean square) in 45 oxide glasses and dense films.", "g_per_cm3": 5.03}, "thermal_conductivity": {"method": "Calculated by the harmonic theory of Allen and Feldman, in r²SCAN+rVV10 without spin, by our plane-wave PAW DFT code. That relaxed the cell's atoms again at its volume, to 0.003 eV/Å, and found its force constants by perturbation theory, at 500 eV and Γ. They were interpolated to 4×4×4 wavevectors, with the long-ranged forces of the Born charges. A mode's diffusivity sums its couplings to the others by the heat flux, and we gave that sum's delta function a Gaussian's standard deviation of 1 meV, which is four spacings of the lower half of the modes. The modes have Bose–Einstein statistics, and the structure is frozen at every temperature. Anharmonicity, the long free paths of sound waves, any electrons' heat and a film's interfaces are left out.", "known_error": "It usually reads low, and it failed its check on films. For about 55 bulk oxide glasses at room temperature, it gave a median 0.8 of the measured value, and 0.65 to 1.1 for eight in ten. About a quarter of those were measured as diffusivities, which we multiplied by our own heat capacities. For 19 oxide and nitride films the median was 0.8 too, but that range was 0.5 to 1.6, and it predicted the changes between one laboratory's films no better than assuming none. In–Zn and In–Ga–Zn oxides read 0.45 to 0.75, and no oxide of Hf or Zr could be checked. Other temperatures are nearly unchecked, and the cold values can be much lower still, as Si₃N₄'s was at 100 K.", "at_300_k_w_per_m_k": 0.629, "along_x_y_and_z_at_300_k_w_per_m_k": [0.62, 0.628, 0.639], "by_temperature_w_per_m_k": {"100 K": 0.361, "150 K": 0.47, "200 K": 0.544, "250 K": 0.594, "300 K": 0.629, "400 K": 0.673, "500 K": 0.698, "600 K": 0.713}}, "dielectric_response": {"method": "Perturbation theory in r²SCAN+rVV10 by our DFT code, on a shifted 2×2×2 mesh, with the ions' part from the harmonic modes at Γ. One soft mode can dominate that part in a cell.", "known_error": "These weren't themselves checked against measurements. In 356 oxide cells both constants were a median 2% above those of a method in VASP, whose static constant erred by about 25% against measured oxides. That one was 1.6 to 1.8 times too high for five of nine films with much La or Zr, and only 0.4 to 0.6 of the four highest measured constants, those of Nb₂O₅, SrTa₂O₆, LaLuO₃ and a bismuth borate.", "electronic_dielectric_constant": 3.49, "static_dielectric_constant": 17.5, "mean_born_charges_e": {"Al": 2.66, "La": 4.02, "O": -2.19, "Si": 3.11}}, "run_times": ["r²SCAN+rVV10 relaxation, perturbation theory with a field and Allen–Feldman sums in our DFT code (98 atoms): 679 s on 16 vCPUs (AMD EPYC)."]}